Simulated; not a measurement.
{"formula": "C15H14F2O3S", "space_group": "P-1", "property": "Bader charges", "method": {"name": "r²SCAN+rVV10, with Bader's analysis of the density", "program": "our DFT code", "known_error": "In our tests on over 100 crystals, our DFT code's and VASP's mean charges of an element differed by 0.01 e in the median, and by about 0.3 e at most, in perchlorates, where our DFT code's match a calculation with all the electrons."}, "notes": ["Sites are numbered by element in the order of the structure's list, and are given only where an element's atoms differ by 0.05 e or more.", "A Bader charge is not an oxidation state: in a salt it's usually smaller, and in an alloy it also counts how the atoms share the space.", "Our own script averages the atoms' charges, and gives any maximum of the density on a bond between two like atoms of a non-metal or metalloid to those atoms.", "The remaining notes are on the crystal's structure and ground state.", "In a crystal of molecules, the gap in r²SCAN+rVV10 was typically 35 to 45% narrower than by G₀W₀ in our tests."], "caution": "The crystal's structure or ground state is in some doubt; see the notes after the results.", "structure": {"cell": {"a": 6.897, "b": 7.992, "c": 12.068, "alpha": 92.05, "beta": 95.9, "gamma": 104.4}, "sites": [["C", "2i", 0.0127, 0.0666, 0.219], ["C", "2i", 0.0146, 0.7915, 0.8391], ["C", "2i", 0.093, 0.0974, 0.8227], ["C", "2i", 0.1438, 0.8119, 0.9375], ["C", "2i", 0.1721, 0.5411, 0.6731], ["C", "2i", 0.2271, 0.1226, 0.9206], ["C", "2i", 0.2488, 0.9785, 0.9775], ["C", "2i", 0.2531, 0.9409, 0.5341], ["C", "2i", 0.277, 0.6419, 0.583], ["C", "2i", 0.3136, 0.1198, 0.5511], ["C", "2i", 0.3296, 0.8351, 0.606], ["C", "2i", 0.3459, 0.3014, 0.9612], ["C", "2i", 0.4501, 0.1988, 0.6407], ["C", "2i", 0.4673, 0.916, 0.697], ["C", "2i", 0.4729, 0.9053, 0.2858], ["H", "2i", 0.1142, 0.0852, 0.2955], ["H", "2i", 0.0705, 0.2087, 0.7794], ["H", "2i", 0.1583, 0.7004, 0.983], ["H", "2i", 0.155, 0.4027, 0.6574], ["H", "2i", 0.1856, 0.6035, 0.5027], ["H", "2i", 0.2532, 0.5826, 0.756], ["H", "2i", 0.2484, 0.3903, 0.9617], ["H", "2i", 0.3494, 0.9967, 0.0546], ["H", "2i", 0.362, 0.8444, 0.2164], ["H", "2i", 0.4169, 0.602, 0.5783], ["H", "2i", 0.423, 0.3041, 0.0451], ["H", "2i", 0.4595, 0.3515, 0.9053], ["H", "2i", 0.4682, 0.1647, 0.2473], ["H", "2i", 0.4981, 0.3386, 0.6515], ["O", "2i", 0.0311, 0.4332, 0.331], ["O", "2i", 0.0757, 0.543, 0.1439], ["O", "2i", 0.3259, 0.4156, 0.2497], ["S", "2i", 0.1196, 0.4147, 0.2161], ["F", "2i", 0.1241, 0.8725, 0.443], ["F", "2i", 0.2412, 0.2167, 0.4765]], "relaxed_in": "r²SCAN+rVV10", "starting_structure": "a measured one from the Crystallography Open Database"}, "values": {"mean_charges_e": {"C": 0.08, "H": 0.07, "O": -1.33, "S": 3.25, "F": -0.69}, "charges_of_unlike_sites_e": {"C1": -0.02, "C2": -0.22, "C3": -0.01, "C4": -0.02, "C5": 0.41, "C6": 0.0, "C7": -0.02, "C8": 0.53, "C9": 0.03, "C10": 0.52, "C11": 0.03, "C12": -0.03, "C13": 0.0, "C14": -0.03, "C15": -0.01, "H1": 0.11, "H2": 0.06, "H3": 0.11, "H4": 0.06, "H5": 0.07, "H6": 0.06, "H7": 0.05, "H8": 0.05, "H9": 0.06, "H10": 0.06, "H11": 0.02, "H12": 0.04, "H13": 0.07, "H14": 0.11, "O1": -1.22, "O2": -1.38, "O3": -1.38}, "mean_basin_volumes_Å3": {"C": 9.7, "H": 6.4, "O": 16.5, "S": 5.4, "F": 14.6}}, "ground_state": {"method": "r²SCAN+rVV10", "program": "our DFT code", "energy_above_hull_meV_per_atom": 230, "magnetic_order": "none"}, "notes_on_the_results": {"notes": ["The remaining notes are on the crystal's structure and ground state.", "Its volume ends 16% smaller and its cell's a ends 8% shorter than in the measured structure from which it began. The calculation leaves out thermal and zero-point expansion."]}, "run_times": {"this_property": ["Our DFT code, r²SCAN+rVV10 single point with Bader charges (70 atoms, 72 k-points): 1.7 min on 16 vCPUs (Intel Xeon)."]}}